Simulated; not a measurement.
{"material": "amorphous SiO₂/largely crystalline HfO₂ with an oxide layer of 75% Yb and 25% Ta", "family": "dipole layers between amorphous silica and largely crystalline hafnia", "design": {"dopant": "Yb", "codopant": "Ta", "share": 25}, "added_cations_1e14_per_cm2": {"Ta": 1.81, "Yb": 5.44}, "method": "Learned potentials made this structure. NEP89 quenched the two films, and PET-MAD relaxed them, and then, with every mass set to 25 u, melted the middle of the stack at 5000 K, held it at 3200 K for 4.5 ps, cooled it to 1400 K in 9 ps and then to 100 K, and relaxed it. r²SCAN in VASP at 420 eV (PAW, Γ point, dipole correction) then relaxed it for up to 12 steps, towards 0.12 eV/Å. Atoms tagged 0 stayed where the potentials put them, and those tagged 2 moved as one body. A threshold shift is the vacuum step of a blank, which is the same stack with a layer of HfO₂, less this stack's. The learned potential is poor for open 4f shells, so it melted Lu in place of Yb, and only the DFT relaxation tells the two apart. There Yb is trivalent, with its 4f electrons held in the core, so their levels are left out of the gap. Our DFT code has no PAW file of Eu, Gd or Yb with 4f in the core, so VASP calculated these cells. The undoped ones are our DFT code's.", "check_against_measurements": "This method missed its check: for six elements, differences between mean shifts were 0.32 V off, where 0.25 was allowed and predicting no change gives 0.44. That supports a large change's direction, and not its size. The other quantities are unchecked. No measured shift was compared for Yb.", "limits": "There is no silicon channel, gate metal or fixed charge, and the layer was put at the interface by hand. The potentials have no explicit long-range electrostatics. PET-MAD's energies favour large dipoles more than r²SCAN's do, so it probably exaggerates differences between layers. The slab's free faces can set its gap. The melt's height is fixed by an assumed volume for each oxide, which the added thickness mostly repeats.", "note": "This is one small glass. Its step scatters from glass to glass by 0.6 to 1.2 V, depending on the layer, so only the mean of many is a prediction. A state's shares are of its weight inside VASP's PAW spheres, and another division would give other shares.", "zero_of_the_shifts": "The blank only adds HfO₂ to HfO₂, which should shift nothing, yet its vacuum step lies 0.26 ± 0.05 V from that of the stack with no layer, for an unknown cause. So the zero of these shifts is unsure by about that much, and those from the blank were mostly more negative than the measured ones.", "threshold_shift_of_all_cells_V": {"mean": 0.003, "standard_error": 0.075, "cells": 128, "mean_from_the_stack_with_no_layer": 0.268}, "r2SCAN": {"vacuum_step_hafnia_less_silica_eV": -2.935, "slab_gap_eV": 2.915, "highest_filled_state_shares": {"O": 0.95, "Si": 0.0, "Hf": 0.0, "Ta": 0.0, "Yb": 0.05}, "lowest_empty_state_shares": {"O": 0.14, "Si": 0.0, "Hf": 0.84, "Ta": 0.02, "Yb": 0.0}, "threshold_shift_V": 1.317, "largest_force_left_eV_per_angstrom": 0.085, "dopants": {"Ta": {"effective_coordination_number": 5.08, "oxygen_bond_angstrom": 1.947, "share_of_its_oxygens_on_Si": 0.18, "share_of_its_oxygens_on_Hf": 0.64}, "Yb": {"effective_coordination_number": 5.13, "oxygen_bond_angstrom": 2.191, "share_of_its_oxygens_on_Si": 0.54, "share_of_its_oxygens_on_Hf": 0.5}}, "Si_O_Si_bridges": 40, "oxygens_on_one_Si": 16, "O_O_bonds": 0}, "structure_from_the_learned_potentials": {"cell_angstrom": [10.5, 10.5, 30.0], "elements": "O O O O O O Si Si O Si Si O Si Si O O O Si O O O O O Si O Si O O O O O O Si O O Si Si Si O Si O O O O Si O O O Si O O Si Si Si O Si O O O Si O Si O O O Si O O O Si O O O Hf O Hf O O Hf O O O O O Hf Hf O O O O O O Hf O Hf O O O O Hf O O O O O O Hf Hf Hf Hf O O Hf O O O Hf Hf O O O Hf O O O Hf Hf Hf O Hf O O O Hf Hf O O Hf O O O O O Hf O O O O O Ta O O O Yb Yb O Yb Yb O O Ta Yb Yb O O O", "tags": "0100101101011100000011111000011001011101100101010000111000100011111111112112211222121222121121121111222111121211222221222121222221211211121121111111111111111111111111", "positions_angstrom": [[6.141, 8.973, 7.742], [3.516, 3.43, 13.304], [9.391, 1.949, 9.502], [10.166, 5.298, 6.696], [0.851, 7.787, 10.337], [6.963, 2.756, 8.854], [8.347, 3.196, 9.634], [1.222, 8.01, 15.203], [1.742, 6.793, 5.924], [4.444, 8.694, 10.922], [8.683, 5.002, 7.302], [8.89, 0.588, 11.581], [2.236, 4.261, 12.724], [1.204, 2.083, 17.391], [5.403, 3.307, 6.896], [3.148, 7.397, 8.1], [1.824, 9.548, 8.425], [3.17, 6.574, 6.696], [3.683, 3.306, 8.874], [4.172, 9.455, 9.491], [4.947, 1.18, 13.526], [6.696, 4.269, 17.432], [2.095, 3.804, 11.16], [3.578, 3.448, 10.487], [5.102, 7.308, 10.482], [0.199, 6.823, 6.446], [8.494, 9.266, 7.018], [4.538, 7.1, 5.967], [6.724, 8.22, 5.446], [1.827, 2.558, 15.922], [0.036, 1.1, 16.807], [7.877, 6.436, 7.08], [0.592, 8.653, 9.012], [4.034, 2.055, 11.171], [10.077, 9.801, 9.495], [9.044, 0.422, 9.978], [3.385, 7.032, 13.231], [5.586, 10.179, 13.315], [7.638, 0.006, 9.256], [7.95, 4.95, 11.893], [1.919, 6.105, 19.032], [3.407, 5.007, 6.947], [8.854, 4.558, 8.875], [10.336, 4.378, 16.015], [5.357, 8.448, 6.385], [2.267, 5.899, 12.735], [4.016, 9.436, 6.727], [2.333, 1.078, 13.023], [8.147, 7.855, 6.236], [7.968, 3.675, 6.616], [6.979, 1.038, 6.909], [7.304, 10.127, 7.729], [3.699, 1.873, 12.766], [5.501, 5.778, 10.315], [5.005, 9.171, 14.412], [4.506, 4.257, 7.863], [0.11, 7.644, 7.848], [5.345, 5.358, 8.776], [2.456, 5.124, 15.916], [3.329, 9.028, 8.175], [9.567, 7.525, 5.468], [6.842, 2.643, 7.244], [8.073, 3.47, 11.204], [7.705, 8.623, 16.051], [3.339, 8.161, 12.055], [8.682, 10.201, 12.93], [4.502, 4.699, 11.02], [4.782, 6.298, 13.573], [7.001, 5.751, 10.846], [1.32, 4.135, 15.449], [2.64, 7.599, 14.57], [9.184, 8.749, 12.56], [10.362, 3.603, 24.552], [1.627, 4.12, 20.022], [3.214, 5.216, 21.013], [10.36, 10.294, 23.026], [5.11, 9.175, 22.739], [6.771, 2.536, 20.766], [6.313, 3.918, 19.321], [5.11, 6.453, 22.54], [5.111, 3.924, 22.73], [6.858, 3.604, 24.549], [5.182, 10.158, 18.85], [8.61, 9.179, 22.734], [5.411, 1.036, 20.325], [6.86, 5.042, 23.02], [10.362, 6.41, 24.492], [10.358, 1.16, 24.503], [8.464, 0.834, 18.924], [1.609, 9.174, 22.735], [10.012, 7.843, 20.371], [3.538, 0.054, 20.805], [1.609, 7.701, 24.123], [1.702, 9.189, 19.596], [8.714, 4.298, 17.167], [8.611, 3.929, 22.737], [10.383, 7.402, 14.526], [0.235, 2.572, 20.513], [7.127, 4.934, 13.31], [8.682, 9.403, 19.803], [5.118, 1.203, 22.542], [8.61, 6.456, 22.537], [3.357, 8.85, 24.554], [5.425, 3.817, 15.257], [0.851, 7.555, 16.743], [2.839, 2.582, 20.346], [6.086, 2.416, 16.579], [1.61, 2.455, 24.128], [8.694, 6.238, 20.154], [5.109, 7.703, 24.126], [4.654, 5.02, 18.946], [6.289, 0.471, 16.371], [10.362, 5.04, 23.02], [3.361, 6.407, 24.495], [1.614, 6.451, 22.537], [10.358, 8.851, 24.55], [3.36, 10.288, 23.025], [4.819, 6.362, 20.444], [6.859, 6.41, 24.494], [6.86, 8.852, 24.552], [8.611, 1.208, 22.542], [1.638, 0.987, 20.419], [1.612, 3.922, 22.733], [7.515, 7.803, 19.903], [3.361, 3.601, 24.55], [3.361, 5.04, 23.02], [8.609, 7.706, 24.122], [5.112, 2.456, 24.124], [3.363, 1.159, 24.495], [8.781, 1.984, 20.473], [1.606, 1.202, 22.545], [6.737, 5.393, 20.774], [9.421, 9.116, 17.863], [6.86, 10.294, 23.027], [9.138, 7.325, 16.353], [0.072, 5.342, 20.862], [5.435, 2.236, 18.545], [8.61, 2.456, 24.129], [9.049, 6.168, 18.109], [6.98, 10.395, 20.902], [6.864, 1.161, 24.502], [10.164, 0.084, 20.857], [9.436, 0.395, 14.242], [1.428, 7.231, 20.568], [7.17, 10.335, 13.483], [8.067, 2.448, 16.414], [5.264, 6.668, 16.14], [3.218, 8.763, 17.419], [1.275, 9.639, 15.347], [6.071, 5.479, 14.817], [1.034, 3.455, 18.194], [5.336, 9.721, 11.774], [9.379, 5.605, 12.038], [3.456, 6.27, 17.352], [1.028, 9.576, 17.554], [7.921, 5.772, 15.739], [0.912, 1.031, 14.483], [5.544, 8.891, 16.354], [8.497, 3.843, 19.275], [1.08, 3.852, 13.826], [3.732, 9.052, 19.244], [8.469, 0.257, 16.42], [0.012, 7.254, 12.146], [1.988, 0.987, 18.322], [4.863, 7.549, 18.815], [3.432, 7.864, 20.828]]}, "structure_after_r2SCAN": {"cell_angstrom": [10.5, 10.5, 30.0], "elements": "O O O O O O Si Si O Si Si O Si Si O O O Si O O O O O Si O Si O O O O O O Si O O Si Si Si O Si O O O O Si O O O Si O O Si Si Si O Si O O O Si O Si O O O Si O O O Si O O O Hf O Hf O O Hf O O O O O Hf Hf O O O O O O Hf O Hf O O O O Hf O O O O O O Hf Hf Hf Hf O O Hf O O O Hf Hf O O O Hf O O O Hf Hf Hf O Hf O O O Hf Hf O O Hf O O O O O Hf O O O O O Ta O O O Yb Yb O Yb Yb O O Ta Yb Yb O O O", "tags": "0100101101011100000011111000011001011101100101010000111000100011111111112112211222121222121121121111222111121211222221222121222221211211121121111111111111111111111111", "positions_angstrom": [[6.141, 8.973, 7.742], [3.664, 3.408, 13.293], [9.391, 1.949, 9.502], [10.166, 5.298, 6.696], [0.929, 7.797, 10.322], [6.963, 2.756, 8.854], [8.35, 3.191, 9.618], [1.42, 8.012, 15.15], [1.742, 6.793, 5.924], [4.494, 8.704, 10.908], [8.683, 5.002, 7.302], [8.945, 0.563, 11.576], [2.393, 4.24, 12.696], [1.43, 2.1, 17.303], [5.403, 3.307, 6.896], [3.148, 7.397, 8.1], [1.824, 9.548, 8.425], [3.17, 6.574, 6.696], [3.683, 3.306, 8.874], [4.172, 9.455, 9.491], [5.124, 1.187, 13.51], [6.914, 4.292, 17.323], [2.2, 3.753, 11.162], [3.678, 3.42, 10.477], [5.12, 7.299, 10.488], [0.199, 6.823, 6.446], [8.494, 9.266, 7.018], [4.538, 7.1, 5.967], [6.724, 8.22, 5.446], [2.059, 2.55, 15.839], [0.258, 1.114, 16.726], [7.877, 6.436, 7.08], [0.592, 8.653, 9.012], [4.184, 2.036, 11.15], [10.077, 9.801, 9.495], [9.049, 0.421, 9.965], [3.544, 7.022, 13.206], [5.709, 10.166, 13.292], [7.638, 0.006, 9.256], [8.05, 4.975, 11.818], [2.175, 6.137, 18.926], [3.407, 5.007, 6.947], [8.854, 4.558, 8.875], [10.573, 4.374, 15.984], [5.357, 8.448, 6.385], [2.437, 5.876, 12.723], [4.016, 9.436, 6.727], [2.521, 1.031, 13.0], [8.147, 7.855, 6.236], [7.968, 3.675, 6.616], [6.979, 1.038, 6.909], [7.304, 10.127, 7.729], [3.87, 1.858, 12.741], [5.55, 5.78, 10.306], [5.125, 9.188, 14.417], [4.506, 4.257, 7.863], [0.11, 7.644, 7.848], [5.345, 5.358, 8.776], [2.689, 5.102, 15.85], [3.329, 9.028, 8.175], [9.567, 7.525, 5.468], [6.842, 2.643, 7.244], [8.09, 3.472, 11.19], [7.917, 8.657, 16.015], [3.408, 8.186, 12.079], [8.793, 10.162, 12.914], [4.598, 4.668, 11.028], [4.961, 6.313, 13.514], [7.061, 5.784, 10.82], [1.543, 4.123, 15.39], [2.846, 7.538, 14.596], [9.285, 8.702, 12.564], [10.632, 3.662, 24.41], [1.891, 4.162, 19.917], [3.48, 5.257, 20.89], [10.63, 10.353, 22.884], [5.38, 9.235, 22.597], [7.032, 2.566, 20.648], [6.563, 3.952, 19.205], [5.379, 6.513, 22.398], [5.381, 3.983, 22.588], [7.128, 3.664, 24.407], [5.43, 10.199, 18.735], [8.88, 9.238, 22.591], [5.684, 1.074, 20.192], [7.13, 5.102, 22.878], [10.632, 6.469, 24.349], [10.628, 1.22, 24.361], [8.714, 0.878, 18.828], [1.879, 9.233, 22.592], [10.263, 7.884, 20.274], [3.788, 0.102, 20.695], [1.879, 7.761, 23.981], [1.944, 9.21, 19.494], [8.918, 4.326, 17.048], [8.881, 3.988, 22.595], [10.58, 7.398, 14.482], [0.5, 2.623, 20.419], [7.314, 4.991, 13.281], [8.948, 9.444, 19.702], [5.388, 1.262, 22.4], [8.88, 6.515, 22.395], [3.627, 8.909, 24.411], [5.599, 3.839, 15.187], [1.072, 7.574, 16.695], [3.094, 2.624, 20.216], [6.308, 2.45, 16.47], [1.88, 2.514, 23.986], [8.956, 6.292, 20.026], [5.379, 7.762, 23.984], [4.921, 5.065, 18.835], [6.516, 0.513, 16.307], [10.632, 5.1, 22.878], [3.63, 6.466, 24.353], [1.884, 6.51, 22.395], [10.628, 8.91, 24.408], [3.63, 10.347, 22.883], [5.084, 6.399, 20.303], [7.129, 6.47, 24.352], [7.13, 8.911, 24.41], [8.881, 1.268, 22.4], [1.894, 1.052, 20.302], [1.882, 3.981, 22.591], [7.786, 7.848, 19.767], [3.631, 3.66, 24.408], [3.631, 5.099, 22.878], [8.879, 7.765, 23.98], [5.382, 2.516, 23.982], [3.632, 1.218, 24.352], [9.038, 2.047, 20.341], [1.876, 1.261, 22.403], [7.003, 5.434, 20.652], [9.663, 9.159, 17.788], [7.13, 10.353, 22.885], [9.334, 7.354, 16.283], [0.338, 5.393, 20.745], [5.69, 2.273, 18.454], [8.88, 2.515, 23.987], [9.284, 6.19, 18.017], [7.235, 10.423, 20.784], [7.134, 1.22, 24.36], [10.432, 0.131, 20.737], [9.584, 0.356, 14.208], [1.681, 7.272, 20.442], [7.293, 10.283, 13.488], [8.285, 2.483, 16.3], [5.479, 6.716, 16.096], [3.441, 8.788, 17.322], [1.448, 9.642, 15.252], [6.251, 5.511, 14.757], [1.298, 3.467, 18.121], [5.43, 9.701, 11.761], [9.5, 5.593, 11.927], [3.64, 6.352, 17.214], [1.252, 9.607, 17.459], [8.159, 5.809, 15.683], [1.062, 1.052, 14.395], [5.768, 8.942, 16.333], [8.74, 3.86, 19.154], [1.231, 3.832, 13.788], [3.968, 9.093, 19.149], [8.678, 0.294, 16.329], [0.146, 7.229, 12.127], [2.226, 1.0, 18.223], [5.121, 7.605, 18.711], [3.682, 7.886, 20.718]]}, "run_times": ["melt and quench of 2 cells with the learned potential PET-MAD, 64 runs (166 atoms): 2,061 to 5,567 s each on 4 vCPUs (AMD EPYC, Intel Xeon).", "r²SCAN relaxation in VASP, 128 runs (166 atoms): 935 to 7,889 s each on 16 vCPUs (AMD EPYC, Intel Xeon).", "HSE06 single point in VASP, 4 runs (166 atoms): 1,552 to 1,945 s each on 16 vCPUs (AMD EPYC)."]}